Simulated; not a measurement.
{"formula": "LaNiRhSn2", "space_group": "P4/nmm", "property": "band gap", "method": {"name": "HSE06, without phonons or spin–orbit coupling", "program": "dft", "known_error": "In our tests HSE06 closed several narrow gaps, of up to 0.3 eV, and an optical one of 0.75 eV. A zero can also be false where the real crystal has a lower symmetry."}, "values": {"band_gap_eV": 0.0, "band_gap_with_spin_orbit_eV": null}, "structure": {"origin_choice": 2, "cell": {"a": 4.459, "c": 10.496}, "sites": [["La", "2c", 0.25, 0.25, 0.2495], ["Ni", "2c", 0.25, 0.25, 0.6244], ["Rh", "2a", 0.75, 0.25, 0], ["Sn", "2b", 0.75, 0.25, 0.5], ["Sn", "2c", 0.25, 0.25, 0.865]], "relaxed_in": "r²SCAN", "starting_structure": "a calculated one from the Open Quantum Materials Database"}, "ground_state": {"method": "r²SCAN", "program": "dft", "energy_above_hull_meV_per_atom": 0, "band_gap_eV": 0.0, "band_gap_with_spin_orbit_eV": 0.0, "magnetic_order": "none"}, "notes_on_the_results": {"notes": ["HSE06 with spin–orbit coupling wasn't run, since so plain a metal would have no gap with it either."]}, "run_times": {"this_property": ["HSE06 single point with band energies (10 atoms, 72 k-points, bands at 6 k-points): 31 s on 16 vCPUs (AMD EPYC)."]}}